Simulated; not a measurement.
{"material": "amorphous Hf₆₃Si₃₇ oxide", "family": "amorphous high-κ oxides", "design": {"base": "Hf", "second": "Si", "second_percent": 37, "third": null, "third_percent": 0, "fourth": null, "fourth_percent": 0, "nitrogen": 0}, "nominal_atomic_percent": {"Hf": 21.0, "O": 66.67, "Si": 12.33}, "method": "One cell of this glass, which learned potentials quenched from the melt and DFT then relaxed. One cell's values scatter about the glass's. Springs kept the hot anions from pairing. So fast a quench leaves more disorder than a real glass has, and the composition may really crystallise or unmix. VASP then calculated the cells in r²SCAN+rVV10 at one k-point, without spin. A learned potential proposes how the ions follow a strain or a field, and directions in which it slides are pinned. That can leave one cell's modulus a fifth too high. The moduli are Voigt's averages, an upper bound. Neighbours are counted within 1.32 times the cation's usual distance to its three nearest anions, and their means are over the cations. The mean bond length averages each kind of bond's median. The formation energy is from the elements' crystals and molecules, with no correction. The electrons' responses are plain r²SCAN's. The spectrum is of independent electrons on a finer mesh, with the empty bands raised by HSE06's shift. Tauc's line is fitted where α is 30,000 to 200,000 per cm, and no gap is given where it ends well below the cells' lowest transitions. The index is at 633 nm, from ε∞ in a finite field, with that spectrum's dispersion.", "check_against_measurements": {"summary": "Against measurements on dense films and bulk glasses of oxides and oxynitrides, this method's mean error, and its root-mean-square error in a change, were: density 1% low and 5% (45 cases); Young's modulus 18% low and 21% (29 cases); index 1% high and 3% (34 cases); dielectric constant κ 3% low and 37% (76 cases); Tauc gap 13% low and 23% (31 cases, and 1 with no value). Over amorphous materials of all sorts, they were 1% high and 2% for 50 bond lengths, and 1% high and 13% for 53 coordination numbers. No formation energy or thermal conductivity was compared.", "properties": {"density": {"bar": "met", "least_change_taken_as_resolved": "12%"}, "Young's modulus": {"bar": "missed, with an error in a change of 21% (23% among films), against a bar of 11% and 64% for predicting no change", "least_change_taken_as_resolved": "26%"}, "refractive index": {"bar": "missed, with an error in a change of 4.1% among films, against a bar of 3.5% and 19% for predicting no change", "least_change_taken_as_resolved": "7%"}, "dielectric constant κ": {"bar": "missed, with an error in a change of 37% (45% among films), against a bar of 15% and 90% for predicting no change", "least_change_taken_as_resolved": "57%"}, "Tauc gap": {"bar": "missed, with an error in a change of 23%, against a bar of 9% and 39% for predicting no change", "least_change_taken_as_resolved": "26%"}, "mean bond length": {"bar": "missed, with an error in a change of 2.7% among films, against a bar of 2% and 22% for predicting no change", "least_change_taken_as_resolved": "4%"}, "mean coordination number": {"bar": "missed, with an error in a change of 13% (15% among films), against a bar of 10% and 69% for predicting no change", "least_change_taken_as_resolved": "17%"}}}, "atoms_in_the_cell": {"Hf": 21, "O": 66, "Si": 12}, "density_g_per_cm3": 7.009, "youngs_modulus_gpa": 126.887, "mean_coordination": 5.485, "mean_bond_length_angstrom": 1.979, "formation_energy_ev_per_atom": -3.403, "static_dielectric_constant": 13.028, "refractive_index": 1.907, "tauc_gap_ev": 5.656, "bulk_modulus_gpa": 103.474, "shear_modulus_gpa": 48.967, "electronic_dielectric_constant": 3.549, "hse06_gap_between_levels_at_gamma_ev": 5.023, "failures": [], "structure_from_the_learned_potential": {"cubic_cell_side_angstrom": 10.686, "positions_angstrom": {"Hf": [[4.772, 7.076, 5.375], [10.684, 9.25, 9.31], [2.085, 6.632, 7.65], [4.907, 4.359, 3.68], [2.005, 3.191, 4.957], [0.145, 0.332, 4.302], [7.894, 5.327, 2.058], [4.976, 1.193, 4.282], [3.672, 2.415, 0.817], [6.112, 0.099, 1.439], [8.654, 3.084, 4.674], [5.015, 8.454, 9.104], [7.427, 8.938, 3.642], [2.362, 10.187, 6.986], [0.903, 4.972, 2.607], [7.83, 8.287, 0.403], [9.559, 4.254, 7.827], [0.479, 2.577, 10.299], [1.57, 7.734, 4.489], [5.859, 3.39, 6.587], [10.656, 5.831, 10.406]], "O": [[1.806, 1.379, 4.318], [6.424, 9.744, 7.704], [1.567, 7.186, 2.447], [4.905, 1.13, 0.202], [1.447, 9.648, 5.215], [10.368, 2.357, 8.284], [2.582, 6.533, 5.681], [1.181, 4.143, 0.773], [4.124, 10.296, 8.265], [2.283, 2.677, 9.418], [4.104, 2.91, 5.199], [7.553, 6.08, 0.132], [9.978, 4.684, 5.922], [1.952, 3.841, 6.878], [3.474, 8.433, 4.06], [3.173, 5.335, 8.621], [2.701, 4.425, 3.477], [4.498, 6.887, 10.167], [0.343, 7.669, 6.261], [8.272, 5.61, 8.288], [5.904, 1.286, 6.455], [8.519, 9.81, 9.661], [0.243, 3.608, 3.864], [1.927, 1.326, 1.008], [6.588, 0.185, 3.647], [9.779, 4.032, 9.932], [9.349, 9.43, 4.892], [10.177, 1.603, 1.229], [4.407, 3.019, 7.918], [4.645, 6.285, 3.605], [5.828, 5.048, 8.942], [6.142, 4.601, 2.19], [5.725, 8.727, 2.442], [7.943, 3.36, 6.749], [9.065, 1.3, 3.544], [9.732, 7.689, 10.255], [1.718, 8.626, 8.333], [0.368, 5.733, 8.345], [0.418, 10.285, 2.524], [3.407, 8.593, 1.342], [1.119, 9.243, 0.484], [4.144, 4.241, 0.178], [0.266, 10.547, 7.515], [9.023, 8.777, 7.536], [0.03, 6.35, 4.07], [7.938, 7.345, 2.416], [10.071, 1.728, 5.784], [8.64, 7.086, 5.597], [8.459, 0.648, 7.549], [6.565, 2.909, 4.546], [4.115, 7.69, 7.397], [7.471, 1.522, 1.175], [0.266, 0.393, 10.094], [6.845, 7.597, 9.0], [1.722, 6.843, 10.584], [2.402, 1.425, 7.128], [4.184, 10.65, 2.76], [9.95, 5.677, 1.575], [6.078, 9.356, 10.636], [8.301, 5.093, 4.139], [8.027, 9.737, 1.728], [5.444, 5.168, 5.757], [8.659, 3.418, 2.448], [4.189, 10.382, 5.784], [4.487, 2.465, 2.669], [6.286, 8.295, 5.115]], "Si": [[9.98, 1.149, 7.295], [9.459, 5.861, 4.955], [7.992, 9.912, 8.146], [1.975, 7.928, 1.056], [7.093, 6.011, 9.253], [4.355, 5.323, 9.716], [8.769, 1.869, 2.013], [4.168, 9.016, 2.72], [5.189, 10.682, 7.062], [0.728, 0.209, 1.053], [2.807, 2.847, 7.878], [9.567, 8.317, 6.08]]}}, "structure_relaxed_by_dft": {"cubic_cell_side_angstrom": 10.679, "positions_angstrom": {"Hf": [[4.763, 7.069, 5.384], [10.677, 9.229, 9.309], [2.076, 6.624, 7.636], [4.9, 4.361, 3.672], [2.004, 3.167, 4.965], [0.157, 0.33, 4.295], [7.9, 5.332, 2.052], [4.958, 1.194, 4.274], [3.66, 2.414, 0.802], [6.101, 0.115, 1.437], [8.661, 3.084, 4.668], [5.007, 8.472, 9.116], [7.428, 8.944, 3.651], [2.36, 10.168, 6.989], [0.909, 4.956, 2.607], [7.822, 8.283, 0.419], [9.554, 4.247, 7.825], [0.466, 2.568, 10.292], [1.572, 7.729, 4.476], [5.864, 3.389, 6.577], [10.643, 5.827, 10.4]], "O": [[1.825, 1.367, 4.276], [6.411, 9.742, 7.714], [1.581, 7.166, 2.442], [4.888, 1.125, 0.184], [1.446, 9.642, 5.22], [10.361, 2.348, 8.288], [2.586, 6.529, 5.669], [1.181, 4.132, 0.769], [4.113, 10.309, 8.268], [2.283, 2.661, 9.417], [4.099, 2.913, 5.194], [7.555, 6.079, 0.125], [9.978, 4.698, 5.926], [1.937, 3.853, 6.885], [3.468, 8.431, 4.058], [3.175, 5.337, 8.611], [2.692, 4.411, 3.487], [4.505, 6.89, 10.164], [0.348, 7.656, 6.26], [8.28, 5.622, 8.278], [5.901, 1.289, 6.447], [8.505, 9.805, 9.66], [0.232, 3.599, 3.872], [1.929, 1.313, 1.005], [6.578, 0.193, 3.645], [9.762, 4.03, 9.928], [9.36, 9.44, 4.905], [10.17, 1.602, 1.228], [4.4, 3.016, 7.9], [4.627, 6.289, 3.603], [5.827, 5.045, 8.936], [6.145, 4.606, 2.194], [5.737, 8.723, 2.447], [7.952, 3.354, 6.741], [9.063, 1.3, 3.548], [9.725, 7.691, 10.278], [1.715, 8.612, 8.334], [0.361, 5.733, 8.346], [0.398, 10.258, 2.516], [3.422, 8.581, 1.333], [1.136, 9.226, 0.481], [4.142, 4.243, 0.185], [0.274, 10.535, 7.521], [9.018, 8.76, 7.542], [0.034, 6.345, 4.061], [7.943, 7.345, 2.425], [10.096, 1.731, 5.78], [8.629, 7.099, 5.574], [8.462, 0.633, 7.525], [6.551, 2.923, 4.549], [4.092, 7.715, 7.39], [7.457, 1.533, 1.178], [0.253, 0.376, 10.091], [6.83, 7.601, 8.982], [1.723, 6.825, 10.572], [2.392, 1.432, 7.093], [4.183, 10.637, 2.753], [9.945, 5.666, 1.58], [6.071, 9.353, 10.638], [8.301, 5.089, 4.133], [8.017, 9.742, 1.734], [5.441, 5.176, 5.758], [8.651, 3.417, 2.452], [4.179, 10.377, 5.782], [4.484, 2.459, 2.656], [6.271, 8.312, 5.12]], "Si": [[9.984, 1.143, 7.29], [9.454, 5.864, 4.949], [7.983, 9.903, 8.144], [1.99, 7.908, 1.049], [7.09, 6.018, 9.237], [4.352, 5.324, 9.712], [8.763, 1.869, 2.015], [4.176, 8.999, 2.72], [5.182, 0.002, 7.059], [0.735, 0.191, 1.05], [2.799, 2.843, 7.874], [9.568, 8.314, 6.083]]}}, "run_times": ["melt and quench on the learned potential PET-MAD-S 1.6 (with VASP's single points, to correct its pressure), 6 runs (99 to 102 atoms): 6,212 to 6,735 s each on 4 vCPUs (AMD EPYC).", "r²SCAN+rVV10 relaxation in VASP, 6 runs (99 to 102 atoms): 261 to 898 s each on 16 vCPUs (AMD EPYC, Intel Xeon).", "r²SCAN response to a field in VASP, 4 runs (99 to 102 atoms): 1,062 to 1,777 s each on 16 vCPUs (AMD EPYC).", "r²SCAN+rVV10 force constants in VASP, 4 runs (99 to 102 atoms): 595 to 859 s each on 16 vCPUs (AMD EPYC, Intel Xeon).", "r²SCAN+rVV10 elastic constants in VASP, 6 runs (99 to 102 atoms): 763 to 1,126 s each on 16 vCPUs (AMD EPYC, Intel Xeon).", "HSE06 levels in VASP, 4 runs (99 to 102 atoms): 181 to 323 s each on 16 vCPUs (AMD EPYC).", "r²SCAN optical spectrum in VASP, 4 runs (99 to 102 atoms): 579 to 737 s each on 16 vCPUs (AMD EPYC)."]}